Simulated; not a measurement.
{"formula": "CsMgVI6", "space_group": "C2", "property": "magnetic ground state among collinear orders", "method": {"name": "r²SCAN+U+rVV10 (U = 1 eV on V)", "program": "dft", "known_error": "On oxides and halides with a U in our tests, it told rightly whether a magnet has a net moment or is an antiferromagnet in 158 of 184, missed measured ordered moments by 0.3 μB on average, and gave an order to 10 of 11 that really have none. Its competing phases and elements may have used any of our builds. Put on one zero, their energies agreed within 0.13 meV per atom in nine of ten, but about one magnetic run in fifty ended in another state."}, "notes": ["The moments are spins alone, and a site's is that within a sphere whose radius is about 0.4 of its atom's shortest bond.", "A label such as I2 counts that element's sites, in the structure's order.", "The values with spin–orbit coupling rest on a further run, with no atom moved and the spins started along c. All the others leave it out.", "The crystal's structure is within 0.1 Å of space group P312.", "In our tests on five chlorides and bromides, the gap in r²SCAN with a U was up to 1.5 eV too narrow.", "With spin–orbit coupling a gap in r²SCAN+U+rVV10 is usually too narrow, so it needn't be nearer the real one than the gap without.", "With a U, an order of the d orbitals can distort a crystal far more than it really does."], "caution": "Some of these results are doubtful; see the notes after them.", "values": {"magnetic_order": "ferromagnetic", "kind_of_order_is_decided_in_this_method": false, "net_moment_μB_per_formula_unit": 2.0, "magnetisation_T": 0.059, "site_moments_μB": {"V": 2.01, "I2": -0.03}, "with_spin_orbit": {"sizes_of_spin_moments_μB": {"V": 2.02}, "net_spin_moment_μB_per_formula_unit": 2.01}, "without_it_on_the_same_k_points": {"sizes_of_spin_moments_μB": {"V": 2.01}, "net_spin_moment_μB_per_formula_unit": 2.0}}, "structure": {"cell": {"a": 7.301, "b": 12.646, "c": 8.626, "beta": 90.37}, "sites": [["Cs", "2a", 0, 0, 0], ["Mg", "2b", 0, 0.3324, 0.5], ["V", "2b", 0, 0.6681, 0.5], ["I", "4c", 0.1327, 0.5052, 0.6897], ["I", "4c", 0.1727, 0.8144, 0.6884], ["I", "4c", 0.1893, 0.1778, 0.6882]], "relaxed_in": "r²SCAN+U+rVV10 (U = 1 eV on V)", "starting_structure": "a calculated one from the Alexandria database"}, "ground_state": {"method": "r²SCAN+U+rVV10", "program": "dft", "energy_above_hull_meV_per_atom": 67}, "notes_on_the_results": {"notes": ["The crystal's relaxation began in space group P312 with 9 atoms in the primitive cell, and didn't keep that symmetry.", "The magnetic order is undecided, since the lowest states are too close to rank with confidence. One of them has opposed spins and no net moment, and the values are for another. The spins lie 7.3 Å or more apart and hardly couple, so they would be paramagnetic at all but the lowest temperatures.", "This is the lowest state found from ten collinear starts. With the full k-points, and relaxed only where that promised a gain, the best other state, in which the share of V–V pairs that are opposed is none at 7.30 Å and all at 8.63 Å, lies within 0.1 meV per V of it.", "The electrons with a U may settle in several states, and this is the lowest that a search found in this cell. The orbitals with a U have less symmetry than the starting structure, and the atoms were free to follow. A run that starts from free atoms' orbitals, with high parallel spins, ends instead in a metal. That lies 31 meV per atom above the lowest state that a search of the orbitals finds, with both on a starting guess that a learned potential had relaxed and DFT hadn't."]}}